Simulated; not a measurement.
{"material": "amorphous In₅₀Sn₂₄Zn₁₇Al₉ oxide", "family": "amorphous oxide semiconductors", "design": {"base": "In", "second": "Zn", "second_percent": 17, "third": "Sn", "third_percent": 24, "fourth": "Al", "fourth_percent": 9}, "nominal_atomic_percent": {"Al": 3.55, "In": 19.72, "O": 60.55, "Sn": 9.47, "Zn": 6.71}, "method": "One cell of this glass, which learned potentials quenched from the melt and DFT then relaxed. One cell's values scatter about the glass's. Springs kept the hot anions from pairing. So fast a quench leaves more disorder than a real glass has, and the composition may really crystallise or unmix. VASP then calculated the cells in r²SCAN+rVV10 at one k-point, without spin. A cell counts as relaxed if no force is over 0.15 eV/Å. A learned potential proposes how the ions follow a strain or a field, and directions in which it slides are pinned. That can leave one cell's modulus a fifth too high. The moduli are Voigt's averages, an upper bound. Neighbours are counted within 1.32 times the cation's usual distance to its three nearest anions, and their means are over the cations. The mean bond length averages each kind of bond's median. The formation energy is from the elements' crystals and molecules, whose runs had their own cutoff and k-meshes, with no correction. The electrons' responses are plain r²SCAN's. The spectrum is of independent electrons on a finer mesh, with the empty bands raised by HSE06's shift. Tauc's line is fitted where α is 30,000 to 200,000 per cm, and no gap is given where it ends well below the cells' lowest transitions. The index is at 633 nm, from ε∞ in a finite field, with that spectrum's dispersion.", "check_against_measurements": {"summary": "Against measurements on dense films and bulk glasses of oxides and oxynitrides, this method's mean error, and its root-mean-square error in a change, were: density 1% low and 5% (45 cases); Young's modulus 18% low and 21% (29 cases); index 1% high and 3% (34 cases); dielectric constant κ 3% low and 37% (76 cases); Tauc gap 13% low and 23% (31 cases, and 1 with no value). Over amorphous materials of all sorts, they were 1% high and 2% for 50 bond lengths, and 1% high and 13% for 53 coordination numbers. No formation energy or thermal conductivity was compared.", "properties": {"density": {"bar": "met", "least_change_taken_as_resolved": "12%"}, "Young's modulus": {"bar": "missed, with an error in a change of 21% (23% among films), against a bar of 11% and 64% for predicting no change", "least_change_taken_as_resolved": "26%"}, "refractive index": {"bar": "missed, with an error in a change of 4.1% among films, against a bar of 3.5% and 19% for predicting no change", "least_change_taken_as_resolved": "7%"}, "dielectric constant κ": {"bar": "missed, with an error in a change of 37% (45% among films), against a bar of 15% and 90% for predicting no change", "least_change_taken_as_resolved": "57%"}, "mean bond length": {"bar": "missed, with an error in a change of 2.7% among films, against a bar of 2% and 22% for predicting no change", "least_change_taken_as_resolved": "4%"}, "mean coordination number": {"bar": "missed, with an error in a change of 13% (15% among films), against a bar of 10% and 69% for predicting no change", "least_change_taken_as_resolved": "17%"}}}, "atoms_in_the_cell": {"Al": 3, "In": 19, "O": 58, "Sn": 9, "Zn": 7}, "density_g_per_cm3": 6.554, "youngs_modulus_gpa": 103.14, "mean_coordination": 5.342, "mean_bond_length_angstrom": 2.096, "formation_energy_ev_per_atom": -1.875, "bulk_modulus_gpa": 118.17, "shear_modulus_gpa": 38.072, "failures": [], "structure_from_the_learned_potential": {"cubic_cell_side_angstrom": 10.626, "positions_angstrom": {"Al": [[0.085, 0.738, 7.605], [0.49, 2.691, 9.998], [1.073, 5.365, 9.052]], "In": [[9.448, 7.683, 8.77], [3.646, 1.608, 9.718], [1.944, 1.673, 1.948], [6.845, 6.625, 3.391], [6.625, 9.53, 9.367], [2.564, 3.363, 7.013], [7.087, 5.858, 10.22], [9.024, 4.048, 7.695], [4.924, 0.303, 1.743], [9.493, 4.661, 1.333], [1.668, 7.367, 6.549], [6.256, 9.636, 4.462], [2.83, 9.141, 9.994], [6.71, 6.919, 6.95], [9.38, 0.429, 0.089], [8.568, 8.205, 1.363], [2.14, 4.419, 4.091], [5.077, 3.828, 1.448], [7.447, 1.239, 7.189]], "O": [[8.012, 0.027, 5.315], [7.244, 3.149, 8.313], [9.155, 4.357, 5.697], [2.661, 5.103, 8.426], [2.99, 0.257, 0.664], [4.15, 2.613, 8.001], [2.283, 7.721, 2.54], [3.304, 7.96, 8.073], [3.2, 4.59, 2.177], [3.856, 3.677, 5.225], [6.012, 7.431, 9.014], [1.395, 2.248, 3.949], [2.087, 2.713, 0.066], [2.288, 10.377, 3.119], [6.044, 3.691, 3.336], [8.128, 10.319, 1.827], [5.89, 10.502, 7.642], [8.096, 8.417, 7.24], [6.733, 7.213, 1.345], [1.115, 4.219, 5.907], [9.062, 6.453, 0.189], [0.236, 1.073, 9.32], [5.075, 5.56, 7.258], [3.987, 0.67, 5.411], [0.875, 5.357, 0.14], [10.125, 8.081, 2.656], [0.929, 8.829, 0.152], [10.454, 7.415, 5.481], [3.432, 7.111, 0.154], [7.865, 8.271, 4.229], [7.722, 0.816, 9.474], [0.234, 3.851, 8.677], [6.253, 0.857, 3.455], [6.493, 2.658, 5.782], [9.042, 2.504, 3.769], [9.457, 1.866, 6.981], [5.345, 2.001, 0.317], [5.253, 8.421, 5.873], [7.38, 4.083, 0.736], [3.957, 2.057, 2.645], [4.824, 6.502, 3.332], [9.835, 2.765, 0.541], [2.478, 9.207, 5.736], [10.398, 9.664, 7.34], [5.133, 4.984, 10.209], [0.544, 6.789, 8.224], [5.118, 9.471, 0.149], [2.795, 6.372, 5.118], [1.434, 1.396, 6.643], [8.614, 9.061, 10.064], [8.184, 5.883, 8.299], [10.478, 10.359, 4.527], [0.006, 0.456, 1.852], [6.697, 5.606, 5.257], [0.637, 5.261, 2.785], [3.139, 10.572, 8.498], [8.549, 5.361, 3.158], [4.855, 9.152, 2.958]], "Sn": [[4.203, 6.299, 8.966], [1.011, 9.235, 2.097], [4.102, 9.742, 6.947], [9.311, 9.038, 5.711], [2.109, 6.073, 1.461], [7.686, 3.911, 4.477], [1.903, 0.421, 4.939], [8.964, 0.585, 3.404], [5.0, 2.191, 4.392]], "Zn": [[10.147, 6.451, 3.876], [10.451, 2.841, 5.296], [4.885, 7.866, 1.435], [4.637, 5.568, 5.161], [5.622, 3.717, 7.459], [3.585, 7.948, 4.049], [7.109, 2.548, 10.195]]}}, "structure_relaxed_by_dft": {"cubic_cell_side_angstrom": 10.612, "positions_angstrom": {"Al": [[0.091, 0.744, 7.594], [0.493, 2.692, 9.989], [1.076, 5.36, 9.045]], "In": [[9.437, 7.671, 8.76], [3.644, 1.599, 9.709], [1.945, 1.68, 1.949], [6.82, 6.625, 3.374], [6.613, 9.516, 9.352], [2.56, 3.36, 7.01], [7.084, 5.843, 10.209], [9.017, 4.045, 7.683], [4.922, 0.294, 1.738], [9.478, 4.645, 1.348], [1.672, 7.342, 6.538], [6.251, 9.633, 4.464], [2.814, 9.124, 9.98], [6.705, 6.907, 6.937], [9.38, 0.41, 0.082], [8.57, 8.185, 1.363], [2.132, 4.414, 4.092], [5.068, 3.83, 1.447], [7.441, 1.239, 7.181]], "O": [[8.006, 0.035, 5.307], [7.238, 3.148, 8.304], [9.132, 4.37, 5.688], [2.66, 5.102, 8.41], [2.975, 0.247, 0.667], [4.145, 2.617, 8.004], [2.288, 7.72, 2.522], [3.304, 7.95, 8.054], [3.17, 4.548, 2.167], [3.847, 3.666, 5.221], [6.009, 7.422, 8.998], [1.387, 2.25, 3.951], [2.092, 2.716, 0.065], [2.298, 10.366, 3.12], [6.028, 3.687, 3.331], [8.121, 10.302, 1.825], [5.88, 10.484, 7.623], [8.084, 8.413, 7.232], [6.732, 7.209, 1.33], [1.11, 4.235, 5.914], [9.065, 6.433, 0.193], [0.239, 1.077, 9.308], [5.07, 5.551, 7.251], [3.983, 0.669, 5.408], [0.873, 5.334, 0.145], [10.116, 8.086, 2.672], [0.895, 8.837, 0.144], [10.439, 7.404, 5.491], [3.405, 7.101, 0.142], [7.856, 8.26, 4.226], [7.722, 0.81, 9.451], [0.243, 3.846, 8.663], [6.254, 0.859, 3.441], [6.491, 2.653, 5.773], [9.026, 2.511, 3.754], [9.452, 1.869, 6.964], [5.338, 1.994, 0.32], [5.245, 8.401, 5.857], [7.372, 4.072, 0.747], [3.952, 2.045, 2.643], [4.802, 6.463, 3.261], [9.822, 2.754, 0.545], [2.462, 9.195, 5.734], [10.384, 9.658, 7.332], [5.12, 4.994, 10.215], [0.558, 6.795, 8.228], [5.102, 9.455, 0.143], [2.799, 6.363, 5.098], [1.443, 1.403, 6.64], [8.601, 9.045, 10.052], [8.177, 5.877, 8.285], [10.471, 10.345, 4.525], [0.01, 0.466, 1.855], [6.673, 5.61, 5.239], [0.626, 5.257, 2.792], [3.13, 10.557, 8.485], [8.528, 5.363, 3.152], [4.861, 9.136, 2.961]], "Sn": [[4.202, 6.295, 8.954], [1.015, 9.233, 2.092], [4.092, 9.722, 6.935], [9.298, 9.028, 5.707], [2.105, 6.058, 1.466], [7.671, 3.912, 4.465], [1.897, 0.42, 4.936], [8.962, 0.589, 3.396], [4.995, 2.184, 4.385]], "Zn": [[10.116, 6.439, 3.893], [10.437, 2.852, 5.29], [4.869, 7.832, 1.441], [4.631, 5.553, 5.146], [5.618, 3.709, 7.44], [3.593, 7.935, 4.041], [7.106, 2.539, 10.185]]}}, "run_times": ["melt and quench on the learned potential PET-MAD-S 1.6 (with VASP's single points, to correct its pressure), 6 runs (96 to 101 atoms): 1,636 to 3,009 s each on 16 vCPUs (AMD EPYC, Intel Xeon).", "r²SCAN+rVV10 relaxation in VASP, 6 runs (96 to 101 atoms): 564 to 4,850 s each on 16 vCPUs (AMD EPYC, Intel Xeon).", "r²SCAN response to a field in VASP, 4 runs (97 to 101 atoms): 1,037 to 3,829 s each on 16 vCPUs (AMD EPYC).", "r²SCAN+rVV10 force constants in VASP, 4 runs (97 to 101 atoms): 691 to 2,267 s each on 16 vCPUs (AMD EPYC).", "r²SCAN+rVV10 elastic constants in VASP, 6 runs (96 to 101 atoms): 1,660 to 3,595 s each on 16 vCPUs (AMD EPYC, Intel Xeon).", "HSE06 levels in VASP, 4 runs (97 to 101 atoms): 169 to 406 s each on 16 vCPUs (AMD EPYC, Intel Xeon).", "r²SCAN optical spectrum in VASP, 4 runs (97 to 101 atoms): 930 to 1,235 s each on 16 vCPUs (AMD EPYC, Intel Xeon)."]}